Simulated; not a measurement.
{"material": "amorphous Si₅₈Al₄₂ oxynitride with 47% N", "nominal_atomic_percent": {"Al": 17.15, "N": 27.81, "O": 31.36, "Si": 23.68}, "how_its_cells_were_made": "The learned potential PET-MAD-S 1.6 cooled 6 melts of about 100 atoms (starting temperature 3800 to 4300 K) at 85 to 94 K/ps, with its pressure corrected to DFT's, to 45% of their starting temperature, and then to 300 K in a few ps. VASP, in r²SCAN+rVV10 without spin, then relaxed each glass's atoms and volume at 0 K. Springs kept the hot anions from pairing. So fast a quench leaves more disorder than a real glass has, and the composition may really crystallise or unmix.", "cell": "Number 4 of 6. One cell's values scatter about the glass's.", "atoms_in_the_cell": {"Al": 17, "N": 27, "O": 31, "Si": 23}, "structure": {"method": "A learned potential's quench, last relaxed in r²SCAN+rVV10 by our DFT code.", "cubic_cell_side_angstrom": 10.306, "positions_angstrom": {"Al": [[1.46, 3.45, 2.02], [3.19, 1.86, 7.37], [8.7, 9.37, 9.46], [6.48, 5.87, 2.64], [4.28, 7.03, 1.51], [0.94, 9.97, 0.31], [7.71, 3.62, 1.87], [2.37, 9.72, 5.67], [0.02, 2.32, 7.3], [4.86, 0.57, 4.68], [1.55, 4.58, 6.96], [7.49, 8.12, 1.13], [7.71, 0.82, 1.5], [9.75, 10.01, 5.48], [9.76, 2.06, 4.07], [9.54, 7.26, 6.0], [3.79, 4.44, 9.69]], "N": [[8.24, 2.09, 2.96], [3.78, 8.78, 1.93], [8.22, 8.86, 2.65], [3.19, 1.12, 5.6], [5.63, 4.25, 9.18], [8.25, 5.62, 6.0], [10.16, 6.47, 4.46], [3.25, 3.33, 1.27], [5.99, 7.19, 6.78], [3.5, 6.14, 0.13], [4.57, 0.76, 0.39], [8.8, 7.76, 0.01], [3.72, 3.45, 4.16], [0.9, 8.9, 1.79], [9.49, 0.37, 0.88], [5.91, 9.36, 4.82], [6.21, 0.46, 2.48], [6.64, 6.96, 4.21], [10.04, 7.15, 7.77], [3.67, 8.63, 6.38], [0.75, 9.17, 6.38], [5.96, 3.31, 2.48], [3.81, 0.97, 3.12], [5.13, 9.11, 8.71], [8.38, 5.31, 8.94], [2.27, 8.05, 8.7], [6.01, 1.98, 4.95]], "O": [[0.69, 6.18, 9.98], [6.33, 6.88, 9.42], [0.09, 3.14, 0.99], [1.71, 2.79, 7.07], [7.43, 3.36, 7.36], [2.0, 5.41, 5.53], [0.15, 9.56, 9.03], [9.71, 1.41, 5.91], [6.06, 7.36, 1.66], [8.08, 4.99, 3.16], [10.05, 4.12, 7.27], [4.68, 5.51, 2.52], [1.31, 2.23, 3.44], [7.7, 8.93, 8.07], [1.32, 4.89, 2.88], [2.97, 0.25, 8.09], [9.75, 3.7, 4.67], [9.82, 1.87, 8.9], [2.05, 9.51, 4.04], [3.41, 2.67, 9.11], [5.73, 4.78, 5.41], [2.47, 5.16, 8.37], [6.05, 1.44, 8.53], [2.42, 7.08, 3.4], [4.7, 3.0, 6.94], [9.93, 0.18, 3.77], [8.52, 8.69, 5.34], [7.07, 9.98, 0.05], [1.9, 1.08, 0.38], [7.17, 5.15, 0.98], [7.96, 2.43, 0.43]], "Si": [[8.5, 4.61, 7.41], [5.14, 8.25, 5.76], [5.99, 3.02, 8.09], [6.56, 1.95, 3.35], [7.32, 8.56, 4.12], [2.83, 1.92, 4.08], [4.37, 3.86, 2.57], [5.04, 3.32, 5.29], [2.29, 8.6, 2.77], [0.77, 8.49, 7.91], [9.11, 5.13, 4.43], [6.83, 5.35, 9.7], [9.53, 6.59, 9.34], [3.29, 1.88, 0.25], [3.55, 9.04, 8.06], [2.22, 6.47, 9.44], [9.56, 2.05, 0.17], [5.66, 0.22, 9.54], [6.63, 6.09, 5.64], [4.59, 0.04, 1.99], [1.45, 5.94, 4.08], [9.77, 9.59, 2.39], [6.39, 8.0, 8.25]]}}, "density": {"method": "The volume that VASP's r²SCAN+rVV10 gave after the learned potential's quench.", "known_error": "It was 4% from the measured density (root mean square) in 45 oxide glasses and dense films.", "g_per_cm3": 3.0}, "thermal_conductivity": {"method": "Calculated by the harmonic theory of Allen and Feldman, in r²SCAN+rVV10 without spin, by our plane-wave PAW DFT code. That relaxed the cell's atoms again at its volume, to 0.003 eV/Å, and found its force constants by perturbation theory, at 500 eV and Γ. They were interpolated to 4×4×4 wavevectors, with the long-ranged forces of the Born charges. A mode's diffusivity sums its couplings to the others by the heat flux, and we gave that sum's delta function a Gaussian's standard deviation of 1.7 meV, which is four spacings of the lower half of the modes. The modes have Bose–Einstein statistics, and the structure is frozen at every temperature. Anharmonicity, the long free paths of sound waves, any electrons' heat and a film's interfaces are left out.", "known_error": "It usually reads low, and it failed its check on films. For about 55 bulk oxide glasses at room temperature, it gave a median 0.8 of the measured value, and 0.65 to 1.1 for eight in ten. About a quarter of those were measured as diffusivities, which we multiplied by our own heat capacities. For 19 oxide and nitride films the median was 0.8 too, but that range was 0.5 to 1.6, and it predicted the changes between one laboratory's films no better than assuming none. In–Zn and In–Ga–Zn oxides read 0.45 to 0.75, and no oxide of Hf or Zr could be checked. Other temperatures are nearly unchecked, and the cold values can be much lower still, as Si₃N₄'s was at 100 K.", "cautions": ["Some of these results are doubtful; see the notes after them."], "at_300_k_w_per_m_k": 1.36, "along_x_y_and_z_at_300_k_w_per_m_k": [1.35, 1.42, 1.32], "by_temperature_w_per_m_k": {"100 K": 0.518, "150 K": 0.826, "200 K": 1.06, "250 K": 1.23, "300 K": 1.36, "400 K": 1.53, "500 K": 1.64, "600 K": 1.7}, "notes_on_the_results": {"cautions": ["In this cell, halving or doubling the Gaussian changes the value at 100 K by 10%."]}}, "dielectric_response": {"method": "Perturbation theory in r²SCAN+rVV10 by our DFT code, on a shifted 2×2×2 mesh, with the ions' part from the harmonic modes at Γ. One soft mode can dominate that part in a cell.", "known_error": "These weren't themselves checked against measurements. In 356 oxide cells both constants were a median 2% above those of a method in VASP, whose static constant erred by about 25% against measured oxides. That one was 1.6 to 1.8 times too high for five of nine films with much La or Zr, and only 0.4 to 0.6 of the four highest measured constants, those of Nb₂O₅, SrTa₂O₆, LaLuO₃ and a bismuth borate.", "electronic_dielectric_constant": 3.3, "static_dielectric_constant": 9.23, "mean_born_charges_e": {"Al": 2.85, "N": -2.26, "O": -1.96, "Si": 3.19}}, "run_times": ["r²SCAN+rVV10 relaxation, perturbation theory with a field and Allen–Feldman sums in our DFT code (98 atoms): 306 s on 16 vCPUs (AMD EPYC)."]}